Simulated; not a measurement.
{"formula": "LaRhCuGa2", "space_group": "P4/nmm", "property": "relaxed structure and formation energy", "method": {"name": "r²SCAN", "program": "dft", "known_error": "On alloys and other crystals with few anions or none in our tests, it missed measured formation enthalpies by 0.05 eV per atom and volumes by 1.5% on average. Its competing phases and elements may have used any of our builds. Put on one zero, their energies agreed within 0.13 meV per atom in nine of ten, but about one magnetic run in fifty ended in another state."}, "notes": ["A learned potential took the relaxation's first steps, and DFT finished it. No distortion of lower symmetry was looked for, except any that an order of spins or orbitals brings, so the crystal may be unstable against one.", "The hull is built from a list of measured and predicted phases of these elements, in the same method. Most of those were relaxed by a learned potential and then loosely by DFT, which in a few left the potential's cell as it was.", "In our tests the cohesive energies of 22 transition metals missed by 0.4 eV per atom on average, and a compound carries its elements' errors in proportion.", "The states at the Fermi level are averaged over about 0.1 eV.", "A label such as Ga1 counts that element's sites, in the structure's order.", "The formation energy is relative to double hcp La, fcc Rh, fcc Cu and α-Ga."], "structure": {"origin_choice": 2, "cell": {"a": 4.297, "c": 10.111}, "sites": [["La", "2c", 0.25, 0.25, 0.2473], ["Rh", "2c", 0.25, 0.25, 0.6319], ["Cu", "2a", 0.75, 0.25, 0], ["Ga", "2b", 0.75, 0.25, 0.5], ["Ga", "2c", 0.25, 0.25, 0.8805]], "relaxed_in": "r²SCAN", "before_relaxation": {"source": "a calculated one from the Open Quantum Materials Database", "space_group": "P4/nmm", "origin_choice": 2, "cell": {"a": 4.325, "c": 10.168}, "sites": [["La", "2c", 0.25, 0.25, 0.2466], ["Rh", "2c", 0.25, 0.25, 0.631], ["Cu", "2a", 0.75, 0.25, 0], ["Ga", "2b", 0.75, 0.25, 0.5], ["Ga", "2c", 0.25, 0.25, 0.8779]]}}, "values": {"formation_energy_eV_per_atom": -0.653, "energy_above_hull_meV_per_atom": 43, "cohesive_energy_eV_per_atom": 4.44, "band_gap_eV": 0.0, "states_at_fermi_level_per_eV_per_atom": 0.74, "unenhanced_sommerfeld_coefficient_mJ_per_K2_per_mol_of_atoms": 1.75, "density_g_per_cm3": 7.91, "volume_Å3_per_atom": 18.67, "magnetic_order": "none", "dimensions_of_bonding": 3, "is_polar": false, "nearest_neighbours_Å": {"Cu–Ga": 2.46, "Rh–Ga": 2.51, "La–Rh": 3.27}, "neighbours": {"La": "4 Rh at 3.27 Å, 4 Cu at 3.30 Å and 8 Ga (4 at 3.30 and 4 at 3.34 Å)", "Rh": "5 Ga (1 at 2.51 and 4 at 2.53 Å) and 4 La at 3.27 Å", "Cu": "4 Ga at 2.46 Å, 4 Cu at 3.04 Å and 4 La at 3.30 Å", "Ga1": "4 Rh at 2.53 Å, 4 Ga at 3.04 Å and 4 La at 3.34 Å", "Ga2": "4 Cu at 2.46 Å, 1 Rh at 2.51 Å and 4 La at 3.30 Å"}, "lowest_mixture_of_other_formulas": [{"formula": "LaRh2Ga2", "space_group": "I4/mmm", "share_of_atoms": 0.5, "formation_energy_eV_per_atom": -0.9, "structure_is_from": "OQMD"}, {"formula": "LaGa2", "space_group": "P6/mmm", "share_of_atoms": 0.3, "formation_energy_eV_per_atom": -0.819, "structure_is_from": "the Materials Project"}, {"formula": "Cu", "share_of_atoms": 0.2}], "energy_above_that_mixture_meV_per_atom": 43}, "notes_on_the_results": {"notes": ["Another structure of this formula, one from OQMD in space group P4/nmm too but with its atoms arranged differently, lies 42 meV per atom below the crystal. That structure has a formation energy of −0.694 eV per atom and 18.4 Å³ per atom, and is listed with 10 atoms in its primitive cell. On its own mesh of k-points, that structure's gap is zero in r²SCAN.", "No lower state came from starting with parallel or opposed spins."]}, "run_times": {"relaxation_and_ground_state": ["The learned potential PET-MAD, first guess at the structure, which DFT may not use (10 atoms): 15 s on 4 vCPUs (Intel Xeon).", "r²SCAN single point, 11 runs (10 atoms): from 13 s (192 k-points, light settings) to 38 s (192 k-points, spin-polarised, light settings) on 4 vCPUs (Intel Xeon), summing to 4.9 min.", "r²SCAN single point, 6 runs (20 atoms, spin-polarised, light settings): from 11 s (98 k-points) to 20 s (96 k-points) on 16 vCPUs (AMD EPYC), summing to 86 s.", "r²SCAN relaxation (10 atoms, 196 k-points, 6 steps): 34 s on 4 vCPUs (Intel Xeon).", "r²SCAN single point with band energies (10 atoms, 256 k-points, bands at 126 k-points): 8 s on 16 vCPUs (AMD EPYC).", "Together these used 48 vCPU-minutes."]}}